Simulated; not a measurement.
{"property": "capture of carriers at a defect's level", "host": "monoclinic HfO₂", "formula": "HfO2", "space_group": "P2_1/c", "defect": "In on a site of Hf next to Zr on a site of Hf", "symbol": "In_Hf–Zr_Hf", "level": "(+1/0)", "series": ["Capture at the levels of In_Hf–Zr_Hf in monoclinic HfO₂", "Capture at the (+1/0) level of In_Hf in monoclinic HfO₂, alone and with a neighbouring defect", "Capture at the (+1/0) level of Zr_Hf in monoclinic HfO₂, alone and with a neighbouring defect"], "method": "Every value is calculated by DFT, and not measured, in our plane-wave PAW DFT code. Each is under its method's name: the screened hybrid HSE06; DD-r²SCAN, which is r²SCAN with a share of 1/ε∞ = 0.22 of unscreened exact exchange; the middle-range hybrid HISS; or plain r²SCAN, whose gap is too narrow. The cell has 144 sites, on r²SCAN's lattice, with one mean-value k-point and smooth cutoffs centred on 510 eV (HSE06 and HISS) and 540 eV (DD-r²SCAN and r²SCAN). Each charge's start came from a search of many sites, shapes and spins in r²SCAN and HSE06, on an earlier build. HSE06 relaxed those starts. To find two states that a downhill path joins, one charge's structure is then given the other charge and relaxed. Each method relaxed both states at those spins, and followed each along the line through the minima, with closed shells kept unpolarised. Lower electronic states were searched for at both minima's structures, and not at the other points. The points take a looser SCF tolerance than the default, which moved a test's energy by under 0.2 meV. Where the carrier leaves its orbital on the defect, the difference of the two curves is extended as a straight line. Levels have Kumagai and Oba's correction (Phys. Rev. B 89, 195205), and count from that method's own band edges. The ions beyond the cell are added, as a second vibration that a point charge displaces, to the relaxation energies, Huang–Rhys factors, light, barriers and cross-sections. Cross-sections follow Alkauskas, Yan and Van de Walle (Phys. Rev. B 90, 075202), on each method's anharmonic curves. All take HSE06's electron–phonon coupling with the bands within 26 meV of the edge, uncorrected for the cell's charge, and a point charge's Sommerfeld factor at HSE06's harmonic mean mass. That analysis is by our own code. There is no spin–orbit coupling, dispersion term, vibrational entropy or narrowing of the gap by vibrations.", "lab_check": {"result": "This kind missed most of the marks that were set before it was compared with measurements. Only its levels passed. The figures are HSE06's, mostly for Si, Ge and GaN, and no gate oxide or silicon nitride was checked.", "levels": "Passed in HSE06 and DD-r²SCAN, and missed in the other two. 55 of 57 were found, and missed by 0.13 eV on average (10% of the gap), and by up to 0.67. DD-r²SCAN's missed by 0.13, HISS's by 0.18 and r²SCAN's by 0.28. Differences within a host missed by 0.14 eV, which is 90% of their mean size, though those over 0.2 eV had the right sign in 93% of pairs. The only three in oxides (Ga₂O₃ and ZnO) were all about 0.4 eV too shallow (34 to 71% of their depth). HSE06's gaps of GaN and AlN are 8% too narrow, and the other hybrids' 5 to 16% too wide. Oxides' gaps may be further off.", "relaxation_energies": "Missed. 20 were too large by 0.17 eV on average (53% of the measured mean), as an offset and not a factor, and the other hybrids' were larger still. In GaN about 0.07 eV of that comes from how the measured ones are defined. Changes within a host were good to 28%, and those over 0.1 eV had the right sign in 96% of pairs. Ten phonon energies were 37% too low, largely as they leave out the ions beyond the cell.", "light": "Missed. All 16 energies were too low, by 0.45 eV on average (17%; DD-r²SCAN's missed by 12% and HISS's by 11%) and by up to 1.3 in ZnO, though changes over 0.2 eV within a host all had the right sign. Ten widths in GaN were within 11% on average, but their order was unreliable.", "cross_sections": "Missed badly. 30 of 44 got a value. The 16 that release under three times their relaxation energy were off by a median factor of 10, and by up to 10⁵. The other 14 were off by a median factor of about 6,000, and by up to 10¹⁰ or more, nearly all too low, as were all 7 at attractive centres.", "barriers": "Missed. The cross-sections' own had a value for only 11, which missed by 0.02 eV on average, or as much as their size. Of the 16 classical barriers on the curves, 8 were under 0.1 eV, and the rest were 0.12 to 2.3 eV. So a high barrier or a small cross-section here doesn't show that the real capture is slow."}, "known_error": "A random sample, of 69 levels of 25 defects, was repeated in HSE06 in a cell about twice as large, at one k-point. In gaps over 2 eV the levels moved by 0.3% of the gap on average, the relaxation energies by 1.5% of their mean and the barriers by 5% of theirs. In narrower gaps those were 1.3%, 7% and 27%, the last mostly in a few cases. Cross-sections typically moved under twofold, but at worst by over 10⁵ (in Ge). By the later, fuller set of those repeats, about one in nine distances between the minima, and one in seven Huang–Rhys factors, moved by 10% or more. Searching 26 crossings in all coordinates changed their barriers by about 20% of their mean, and lowered 5 by over 0.1 eV. In a small cell, VASP's HSE06 repeated 172 sums of the two relaxation energies to 0.3% of their mean in the wider gaps, and to 0.5% in the narrower. In one more it ended in another electronic state, and was 55% higher. A barrier that rests on an extended curve is rough. Searching 61 defects again, with three times the random moves, found a lower state at 7 of their 183 stable charges (4%).", "definitions": "Q is the mass-weighted distance along the straight line from the higher charge's minimum (x = 0) to the lower's (x = 1). A charge's relaxation energy is its energy at the other's structure above its own minimum. Its phonon energy is from the cell's curvature along Q about that minimum, and its Huang–Rhys factor counts the phonons in its relaxation. A barrier on the curves is the least classical energy at which the two states meet, with the carrier at its band's edge. Tunnelling or a crossing off the line can make a real activation energy far lower, and a repulsive centre's field adds to it. Marcus's is (released − λ)²/4λ, for the mean relaxation energy λ, where the two are within twofold. A capture is inverted if it releases more than the final charge's relaxation energy. Light's energies are vertical ones, between the level and that band's edge. They're given where they lie in the gap and both charges keep the carrier on the defect, and don't show that it glows. A width is at half height, for a Gaussian. It takes one vibration along the line for all those in the cell, and so is narrower than they would give wherever soft and stiff ones both take part. A cross-section is for direct capture by many phonons alone, into one final structure, and is the coefficient over √(3kT/m), with the density-of-states mass. It leaves out capture through excited or hydrogen-like states, other vibrations, Auger capture and light, so a real one can be far larger. The carrier is taken to be in its band, though many oxides trap holes by themselves. A host's atom between the sites, with an empty site beside it, has sometimes just swung aside by about 1 Å, with its bonds whole. A small v is a vacancy.", "notes_with_values_in_HSE06_unless_they_name_another_method": ["In this host HSE06 traps a hole with no defect, about 0.11 eV from its band's edge. So a defect binds one only by as much as its level is deeper than that.", "Some of these results are doubtful; see the notes after them."], "band_gap_eV": {"HSE06": 5.72, "DD-r²SCAN": 6.58, "HISS": 6.58, "r²SCAN": 4.59}, "level_above_valence_band_eV": {"HSE06": 0.33, "DD-r²SCAN": 0.81, "HISS": 0.84}, "distance_between_the_minima_u½Å": {"HSE06": 2.83, "DD-r²SCAN": 2.94, "HISS": 3.04}, "longest_move_of_an_atom_Å": {"HSE06": 0.17, "DD-r²SCAN": 0.18, "HISS": 0.18}, "part_of_each_relaxation_energy_from_ions_beyond_the_cell_eV": 0.28, "states": [{"charge": 1, "net_spin_μB": 2, "structure_in_HSE06": "One In lies on a 7-fold site of Hf, with 7 O at 2.07 to 2.49 Å. One Zr lies on a 7-fold site of Hf, with 7 O at 2.04 to 2.21 Å. Those two atoms are 4.20 Å apart.", "relaxation_is_a_rough_one_from_an_extended_curve_in": "HSE06, DD-r²SCAN and HISS", "relaxation_energy_eV": {"HSE06": 1.03, "DD-r²SCAN": 1.11, "HISS": 1.33}, "phonon_energy_meV": {"HSE06": 29, "DD-r²SCAN": 30, "HISS": 31}, "Huang_Rhys_factor": {"HSE06": 29.0, "DD-r²SCAN": 31.0, "HISS": 37.0}}, {"charge": 0, "net_spin_μB": 1, "structure_in_HSE06": "One In lies on a 7-fold site of Hf, with 7 O at 2.08 to 2.49 Å. One Zr lies on a 7-fold site of Hf, with 7 O at 2.02 to 2.27 Å. Those two atoms are 3.94 Å apart.", "relaxation_energy_eV": {"HSE06": 1.19, "DD-r²SCAN": 1.27, "HISS": 1.37}, "phonon_energy_meV": {"HSE06": 32, "DD-r²SCAN": 33, "HISS": 33}, "Huang_Rhys_factor": {"HSE06": 31.0, "DD-r²SCAN": 34.0, "HISS": 36.0}}], "electron_capture": {"reaction": "In_Hf–Zr_Hf(+1) + e⁻ → In_Hf–Zr_Hf(0)", "centre": "attractive", "energy_released_eV": {"HSE06": 5.39, "DD-r²SCAN": 5.77, "HISS": 5.73}, "barrier_rests_on_an_extended_curve_in": "HSE06, DD-r²SCAN and HISS", "barrier_on_the_curves_eV": {"HSE06": "over 2.5", "DD-r²SCAN": "over 2.5", "HISS": "over 2.5"}, "Marcus's_barrier_eV": {"HSE06": "over 2.5", "DD-r²SCAN": "over 2.5", "HISS": "over 2.5"}, "emitted_light_eV": {"HSE06": 4.2, "DD-r²SCAN": 4.5, "HISS": 4.36}, "its_width_at_0_K_eV": {"HSE06": 0.52, "DD-r²SCAN": 0.53, "HISS": 0.55}, "doubts_on_the_cross_section": "In HSE06 the capture releases over three times its relaxation energy, where one vibration gives far too little, and other routes usually take over. An attractive centre often captures much faster through its hydrogen-like states.", "direct_multiphonon_cross_section_at_300_K_cm²": {"HSE06": "under 1e-24", "DD-r²SCAN": "under 1e-24", "HISS": "under 1e-24"}, "in_HSE06": {"coupling_eV_per_u½Å": 0.011, "coupling_taken_at": "In_Hf–Zr_Hf(+1)", "Sommerfeld_factor_at_300_K": 10.0}}, "hole_capture": {"reaction": "In_Hf–Zr_Hf(0) + h⁺ → In_Hf–Zr_Hf(+1)", "centre": "neutral", "energy_released_eV": {"HSE06": 0.33, "DD-r²SCAN": 0.81, "HISS": 0.84}, "barrier_rests_on_an_extended_curve_in": "HSE06, DD-r²SCAN and HISS", "barrier_on_the_curves_eV": {"DD-r²SCAN": 0.03, "HISS": 0.05}, "Marcus's_barrier_eV": {"HSE06": 0.14, "DD-r²SCAN": 0.03, "HISS": 0.05}, "absorbed_light_that_frees_the_carrier_eV": {"HSE06": 1.52, "DD-r²SCAN": 2.08, "HISS": 2.21}, "doubts_on_the_cross_section": "A value over 1.4e-14 cm² passes what s-wave scattering allows at 300 K, so it only shows that the capture is very fast.", "direct_multiphonon_cross_section_at_300_K_cm²": {"HSE06": 6.6e-16, "DD-r²SCAN": 3.7e-14, "HISS": 1.4e-14}, "its_range_among_the_hybrids_in_decades": 1.7, "in_HSE06": {"coupling_eV_per_u½Å": 0.053, "coupling_taken_at": "In_Hf–Zr_Hf(+1)", "Sommerfeld_factor_at_300_K": 1.0, "coefficient_at_300_K_cm³_per_s": 4.3e-09, "cross_section_cm²": {"150 K": 1.3e-16, "450 K": 1.5e-15}, "its_activation_energy_near_300_K_eV": 0.06}}, "agreement_between_methods": {"the_level_lies": {"in the gap's lower half": "HSE06, DD-r²SCAN and HISS"}, "the_lower_barrier_on_the_curves_is": {"the hole's": "HSE06, DD-r²SCAN and HISS"}, "the_electron's_capture_is": {"inverted": "HSE06, DD-r²SCAN and HISS"}, "the_hole's_capture_is": {"not inverted": "HSE06, DD-r²SCAN and HISS"}, "range_of_λ_among_the_hybrids_as_percent_of_its_mean": 20}, "atoms_in_HSE06": {"orbital_that_takes_the_carrier": "By Löwdin's projections at x = 0.5 and one k-point, which can make like atoms differ, it has 60% on O7 (mostly p), 10% on O1 (mostly p) and 5% on O13 (mostly p), and 4% on the half of the atoms that is furthest from the defect.", "bonds_and_near_distances_that_change_most_Å_from_+1_to_0": ["Hf1–O7 2.289 → 2.132", "O7–Zr1 2.154 → 2.016", "O3–Zr1 2.094 → 2.197", "O8–Zr1 2.167 → 2.267", "O7–In1 2.203 → 2.104", "O10–In1 2.178 → 2.254"], "columns": "atom | place at x = 0, in Å from the defect's middle | move to x = 1, in Å | moments at x = 0 and 1, in μB | Bader charges likewise", "nearest_atoms": ["In1 | -1.56 -1.40 0.21 | 0.08 0.06 -0.04 | 0.02 0.01 | 2.04 2.04", "Zr1 | 1.56 1.40 -0.21 | -0.16 -0.07 -0.01 | 0.00 0.00 | 2.72 2.72", "O1 | 0.22 2.76 0.50 | 0.04 0.12 -0.01 | 0.08 0.00 | -1.31 -1.35", "O2 | 0.32 -2.23 0.53 | -0.01 -0.09 0.05 | 0.07 0.03 | -1.31 -1.33", "O3 | 3.03 2.49 -1.21 | -0.04 -0.03 0.00 | 0.00 0.00 | -1.39 -1.41", "O4 | -2.18 -2.78 -1.25 | 0.02 0.02 -0.01 | 0.00 0.00 | -1.38 -1.38", "O5 | 2.10 -0.11 1.20 | -0.02 -0.03 0.00 | 0.00 0.00 | -1.40 -1.41", "O6 | 0.69 1.99 -2.09 | -0.01 0.00 -0.03 | 0.01 0.00 | -1.35 -1.35", "O7 | -0.29 0.30 -0.39 | -0.03 0.00 -0.08 | 0.79 0.01 | -0.82 -1.32", "O8 | 2.58 2.41 1.41 | -0.02 -0.02 0.01 | 0.00 0.00 | -1.40 -1.41", "O9 | -2.98 -0.11 1.22 | 0.00 0.00 0.00 | 0.02 0.02 | -1.38 -1.38", "O10 | -2.60 -2.86 1.44 | 0.02 0.02 -0.01 | 0.00 0.00 | -1.38 -1.38", "O11 | 2.51 -0.19 -1.42 | 0.01 -0.02 -0.01 | 0.01 0.00 | -1.40 -1.41", "O12 | -2.59 -0.18 -1.48 | -0.07 0.01 -0.01 | 0.00 0.00 | -1.39 -1.39", "Hf1 | -1.06 0.94 -2.45 | 0.02 -0.04 0.06 | 0.00 0.00 | 2.77 2.77", "O13 | 0.13 -0.59 -3.06 | 0.01 -0.01 -0.06 | 0.03 0.00 | -1.35 -1.36"]}, "curves_in_HSE06": {"columns": "x | Q in u½Å | the cell's energy in eV above its own minimum, of In_Hf–Zr_Hf(+1) | of In_Hf–Zr_Hf(0). Brackets mark a point that the curve leaves out, as one charge's electrons are changing their state there or before it, and a dash one that wasn't obtained.", "points": ["-1.77 | -4.99 | 2.589 | –", "-1.29 | -3.66 | 1.398 | –", "-0.85 | -2.41 | 0.603 | –", "-0.43 | -1.21 | 0.151 | (1.544)", "0.00 | 0.00 | 0.000 | 0.903", "0.25 | 0.71 | 0.049 | 0.524", "0.50 | 1.41 | 0.183 | 0.239", "0.75 | 2.12 | (0.344) | 0.061", "1.00 | 2.83 | (0.381) | 0.000", "1.38 | 3.91 | (0.525) | 0.150", "1.76 | 4.97 | (0.965) | 0.614", "2.13 | 6.01 | (1.739) | 1.415", "2.50 | 7.08 | (2.913) | 2.618"]}, "host_crystal": {"primitive_cell_Å": ["5.1136 0.0000 -0.0068", "0.0000 5.1816 0.0000", "-0.8647 0.0000 5.2237"], "supercell_matrix": [[-1, 2, -1], [1, 2, 1], [2, -1, -1]], "nearest_image_Å": 12.4, "means_over_directions_in_r²SCAN": {"optical_permittivity": 4.55, "static_permittivity": 17.6, "mean_longitudinal_optical_phonon_meV": 83}, "masses_of_one_band_and_valley_in_HSE06": {"electron": {"density_of_states": 1.6, "harmonic_mean": 1.3}, "hole": {"density_of_states": 3.1, "harmonic_mean": 2.7}}}, "notes_on_the_results": {"notes_with_values_in_HSE06_unless_they_name_another_method": ["In r²SCAN a carrier spread over the cell on relaxing, so there are no values.", "With no defect, this host traps two holes in HSE06 as an O–O bond, and this level is little deeper than that, if at all. "]}, "run_times": ["HSE06 relaxation and search for lower electronic states in our DFT code, 3 runs (144 atoms): 45 to 54 s each on one H100.", "HSE06 in our DFT code: both charges' relaxations, the points of both curves, and the searches for lower electronic states (144 atoms): 386 s on one H100.", "HSE06 relaxation of the perfect supercell, and band edges in the primitive cell, in our DFT code (144 atoms): 19 s on one H200.", "HSE06 electron–phonon couplings with the band edges in our DFT code (144 atoms): 142 s on one H100.", "DD-r²SCAN in our DFT code: both charges' relaxations, the points of both curves, and the searches for lower electronic states (144 atoms): 485 s on one H100.", "DD-r²SCAN relaxation of the perfect supercell, and band edges in the primitive cell, in our DFT code (144 atoms): 17 s on one H200.", "HISS in our DFT code: both charges' relaxations, the points of both curves, and the searches for lower electronic states (144 atoms): 529 s on one H100.", "HISS relaxation of the perfect supercell, and band edges in the primitive cell, in our DFT code (144 atoms): 49 s on one H200.", "r²SCAN in our DFT code: both charges' relaxations, the points of both curves, and the searches for lower electronic states (144 atoms): 2,249 s on 32 vCPUs (AMD EPYC 9755).", "r²SCAN relaxation of the perfect supercell, and band edges in the primitive cell, in our DFT code (144 atoms): 20 s on 32 vCPUs (AMD EPYC)."]}